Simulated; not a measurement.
{"formula": "Y2Te2Se", "space_group": "Ibam", "property": "effective masses", "method": {"name": "r²SCAN+rVV10 without spin–orbit coupling or phonons, as the bare bands' conductivity masses, averaged over each edge's carriers at 300 K", "program": "The DFT code and BoltzTraP2 26.3.1", "known_error": "Our tests don't cover masses that fail their checks, or that are from a gap under 0.1 eV."}, "caution": "Some of these results are doubtful; see the notes after them.", "values": {"electron_mass_mₑ": null, "hole_mass_mₑ": null}, "structure": {"cell": {"a": 8.115, "b": 11.53, "c": 6.517}, "sites": [["Y", "8j", 0.2433, 0.1024, 0], ["Te", "8j", 0.126, 0.3519, 0], ["Se", "4a", 0, 0, 0.25]], "relaxed_in": "r²SCAN+rVV10", "starting_structure": "a calculated one from the Alexandria database"}, "ground_state": {"method": "r²SCAN+rVV10", "program": "dft", "energy_above_hull_meV_per_atom": 88, "magnetic_order": "none"}, "notes_on_the_results": {"notes": ["Carrier masses, by BoltzTraP2 on the DFT code's bands in r²SCAN+rVV10 without spin–orbit coupling, whose gap is 0.07 eV. They are averaged over the carriers in all of a band edge's valleys at 300 K, with one relaxation time. Below, k is in the reciprocal axes of the conventional cell. The figures in these notes are only a guide, and aren't given as values.", "Electrons, whose edge lies at the zone-boundary point k = (0, 1, 0): 0.27 mₑ along b, 0.38 along c and 1.11 along a, with a harmonic mean of 0.41. Their density-of-states mass, with all bands and valleys, is 0.47 mₑ. At the edge's own wavevector, the next band lies 0.95 eV higher. Among the states within 0.1 eV of the edge, that vertical distance falls to about 0.91 eV.", "Holes, whose edge lies at Γ: 0.17 mₑ along c, 0.79 along b and 1.85 along a, with a harmonic mean of 0.39. Their density-of-states mass, with all bands and valleys, is 0.57 mₑ. At the edge's own wavevector, the next band lies 0.89 eV lower. Among the states within 0.1 eV of the edge, that vertical distance falls to about 0.82 eV.", "With a gap under 0.1 eV the masses are unsure, since a slight error in the levels could close it, or change a light mass greatly.", "The remaining notes are on the crystal's structure and ground state.", "In r²SCAN+rVV10, a gap as narrow as this crystal's is often half the real one, or less."]}, "run_times": {"this_property": ["r²SCAN+rVV10 single point with band energies, 6 runs (10 atoms, 144 k-points): from 8 s (bands at 38 k-points) to 20 s (bands at 250 k-points) on 16 vCPUs (AMD EPYC), summing to 95 s.", "BoltzTraP2, band interpolation and Boltzmann transport (10 atoms, 2 bands, 650 irreducible k-points): 20 s on 4 vCPUs (AMD EPYC).", "Together these used 27 vCPU-minutes."]}}